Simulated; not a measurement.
{"formula": "TbB3O6", "space_group": "Pbcn", "property": "Bader charges", "method": {"name": "r²SCAN, with Bader's analysis of the density", "program": "our DFT code", "known_error": "In our tests on ten compounds of lanthanides with 4f in the core, our DFT code's charge on the lanthanide was 0.03 to 0.08 e higher than VASP's, and no other element's differed by more."}, "notes": ["Sites are numbered by element in the order of the structure's list, and are given only where an element's atoms differ by 0.05 e or more.", "A Bader charge is not an oxidation state: in a salt it's usually smaller, and in an alloy it also counts how the atoms share the space.", "Our own script averages the atoms' charges, and gives any maximum of the density on a bond between two like atoms of a non-metal or metalloid to those atoms.", "The remaining notes are on the crystal's structure and ground state.", "A real form can lie above another if it is made at high pressure or temperature. DFT can also misrank two forms, as r²SCAN puts rutile above anatase, and hcp Co above bcc.", "Tb is calculated as trivalent, with its 4f electrons held in the core, so their moment and levels are left out. Its PAW file is pslibrary's, regenerated with an added f projector that was set by agreement with VASP.", "Tb's filled 4f level can really lie above the anions' bands, and narrow the gap greatly.", "The gap in r²SCAN is usually too narrow, unless a real 4f level lies inside it."], "caution": "The crystal's structure or ground state is in some doubt; see the notes after the results.", "structure": {"cell": {"a": 8.268, "b": 6.089, "c": 7.761}, "sites": [["Tb", "4c", 0, 0.0091, 0.25], ["B", "4c", 0, 0.5118, 0.25], ["B", "8d", 0.1841, 0.3829, 0.5061], ["O", "8d", 0.0811, 0.3586, 0.3663], ["O", "8d", 0.1162, 0.3398, 0.6679], ["O", "8d", 0.1607, 0.0605, 0.9933]], "relaxed_in": "r²SCAN", "starting_structure": "a calculated one from the Materials Project"}, "values": {"mean_charges_e": {"Tb": 2.32, "B": 2.44, "O": -1.61}, "charges_of_unlike_sites_e": {"O1": -1.63, "O2": -1.63, "O3": -1.56}, "mean_basin_volumes_Å3": {"Tb": 13.7, "B": 1.3, "O": 13.3}}, "ground_state": {"method": "r²SCAN", "program": "our DFT code", "energy_above_hull_meV_per_atom": 26, "magnetic_order_without_4f_moments": "none"}, "notes_on_the_results": {"notes": ["The remaining notes are on the crystal's structure and ground state.", "The crystal lies 26 meV per atom above another structure of this formula, one from the Materials Project in space group Pnma."]}, "run_times": {"this_property": ["Our DFT code, r²SCAN single point with Bader charges (40 atoms, 96 k-points): 27 s on 16 vCPUs (AMD EPYC)."]}}